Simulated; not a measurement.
{"formula": "KFeCr2O8", "space_group": "C2/m", "property": "effective masses", "method": {"name": "r²SCAN+U without spin–orbit coupling or phonons, as the bare bands' conductivity masses, averaged over each edge's carriers at 300 K", "program": "The DFT code and BoltzTraP2 26.3.1"}, "notes": ["A carrier's mass is the harmonic mean over directions.", "The distance to the next band is the least at one k-point, among the states within 0.1 eV of the edge.", "The moments are held in their order, which a real crystal may have lost at 300 K. Another order, even of nearly the same energy, can halve or double a heavy mass.", "These masses can depend strongly on the U, and with the same U two codes differed by a quarter in one of our tests. Real carriers in such a crystal may hop as small polarons, which are left out.", "The remaining notes are on the crystal's structure and ground state.", "In our tests on oxides, the gap in r²SCAN with a U missed measured ones by 0.5 eV on average, and was about as often too wide as too narrow.", "r²SCAN+U can choose the wrong magnetic order, or give one to a crystal that really has none."], "caution": "Some of these results are doubtful; see the notes after them.", "values": {"electron_mass_mₑ": 3.2, "electron_masses_by_direction_mₑ": {"along b": 1.2, "normal to the bc plane": 10, "along c": 41}, "electron_density_of_states_mass_mₑ": 5.8, "effective_density_of_conduction_states_at_300_K_per_cm3": 3.5e+20, "distance_to_the_next_conduction_band_of_its_spin_eV": 0.08, "hole_mass_mₑ": 3.9, "hole_masses_by_direction_mₑ": {"along b": 2.1, "at 8° from a": 4.1, "at 8° from the normal to the ab plane": 32}, "hole_density_of_states_mass_mₑ": 5.5, "effective_density_of_valence_states_at_300_K_per_cm3": 3.2e+20, "distance_to_the_next_valence_band_of_its_spin_eV": 0.08}, "structure": {"cell": {"a": 8.64, "b": 5.496, "c": 7.682, "beta": 94.9}, "sites": [["K", "2a", 0, 0, 0], ["Fe", "2c", 0, 0, 0.5], ["Cr", "4i", 0.3743, 0, 0.7074], ["O", "4i", 0.2284, 0, 0.5568], ["O", "4i", 0.3152, 0, 0.8986], ["O", "8j", 0.0191, 0.2513, 0.3156]], "relaxed_in": "r²SCAN+U (U = 2.5 eV on Fe and 1 eV on Cr)", "starting_structure": "a calculated one from the Materials Project"}, "ground_state": {"method": "r²SCAN+U", "program": "dft", "energy_above_hull_meV_per_atom": 0, "magnetic_order": "antiferromagnetic"}, "notes_on_the_results": {"notes": ["The magnetic cell is twice as large as the crystal's primitive cell. That folds the bands, so the next band can be the same one, brought from another wavevector."], "on_the_method": {"known_error": "We have no test on magnets or on bands as narrow as its electrons' and holes', whose masses depend strongly on the functional and the U, and whose real carriers often hop as small polarons."}}, "run_times": {"this_property": ["r²SCAN+U single point with band energies, 5 runs (24 atoms, 120 k-points, spin-polarised): from 33 s (bands at 48 k-points) to 76 s (bands at 320 k-points) on 16 vCPUs (AMD EPYC), summing to 5.0 min.", "BoltzTraP2, band interpolation and Boltzmann transport (24 atoms, 20 bands, 560 irreducible k-points): 12 s on 4 vCPUs (AMD EPYC).", "Together these used 81 vCPU-minutes."]}}